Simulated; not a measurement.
{"series": "Loss of dmae from MMe3(dmae) as a radical, in the gas", "what_changes": "the central atom, M", "about": "These values are gathered from the members' own records, and the series may have further members that aren't given here. A pair of members is compared in the methods that have both. The methods disagree on it if two put it in opposite orders, each by more than any stated margin, and it's otherwise too close to tell if one is within that margin. Signs are counted likewise. A percentage is null where the mean size is within the margin. Agreement between methods doesn't show that they're right.", "quantities": [{"quantity": "the reaction's enthalpy at 298 K, in kJ/mol", "methods_and_checks": ["Single points, in Gaussian bases, on PBE0-D3(BJ) structures, with shared vibrational and spin–orbit terms. CCSD(T) is in a triple-zeta basis, with MP2's correction to quadruple zeta. A member may never have been made. The check that follows covers only the members that are marked as within it. On 36 measured main-group bond enthalpies (nearly all to H, halogens or alkyls, and none of them to Ga or In), ωB97M-V is off by a mean of 10 kJ/mol (3.1%), and passes the marks that were set beforehand."], "members": [{"member": "SiMe3(dmae)", "ωB97M-V": 494.6, "PBE0-D3(BJ)": 450.1, "r²SCAN-D4": 432.6, "ωB97M(2)": 493.2, "CCSD(T)": 497.9}, {"member": "GeMe3(dmae)", "ωB97M-V": 388.8, "PBE0-D3(BJ)": 360.4, "r²SCAN-D4": 341.9, "ωB97M(2)": 397.8, "CCSD(T)": 404.1}, {"member": "SnMe3(dmae)", "ωB97M-V": 353.4, "PBE0-D3(BJ)": 324.1, "r²SCAN-D4": 306.7, "ωB97M(2)": 360.6, "CCSD(T)": 367.4}], "agreement": {"margin": 4.0, "all methods": {"on_each_member's_sign": {"agree": 3, "disagree": 0}, "on_each_pair's_order": {"agree": 3, "disagree": 0}}, "PBE0-D3(BJ) against ωB97M-V": {"on_each_member's_sign": {"agree": 3, "disagree": 0}, "on_each_pair's_order": {"agree": 3, "disagree": 0}, "mean_difference": -34.1, "mean_absolute_difference_as_percent_of_the_mean_size": 8.3, "mean_absolute_difference_in_changes_between_members_as_percent_of_their_mean_size": 11.4}, "r²SCAN-D4 against ωB97M-V": {"on_each_member's_sign": {"agree": 3, "disagree": 0}, "on_each_pair's_order": {"agree": 3, "disagree": 0}, "mean_difference": -51.9, "mean_absolute_difference_as_percent_of_the_mean_size": 12.6, "mean_absolute_difference_in_changes_between_members_as_percent_of_their_mean_size": 10.8}, "ωB97M(2) against ωB97M-V": {"on_each_member's_sign": {"agree": 3, "disagree": 0}, "on_each_pair's_order": {"agree": 3, "disagree": 0}, "mean_difference": 4.93, "mean_absolute_difference_as_percent_of_the_mean_size": 1.4, "mean_absolute_difference_in_changes_between_members_as_percent_of_their_mean_size": 7.4}, "CCSD(T) against ωB97M-V": {"on_each_member's_sign": {"agree": 3, "disagree": 0}, "on_each_pair's_order": {"agree": 3, "disagree": 0}, "mean_difference": 10.9, "mean_absolute_difference_as_percent_of_the_mean_size": 2.6, "mean_absolute_difference_in_changes_between_members_as_percent_of_their_mean_size": 8.5}}}]}